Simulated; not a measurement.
{"formula": "Se2S", "space_group": "C2", "property": "band gap", "method": {"name": "HSE06, without phonons or spin–orbit coupling, but for the values that name the coupling", "program": "dft", "known_error": "In our tests on 150 semiconductors to which it gave 1 to 4 eV, HSE06 missed the measured gap by 0.3 eV on average, and was up to about 1 eV too narrow in ionic ones."}, "notes": ["HSE06's band edges were sought on its k-mesh, at points where the ground state's bands lie at or near their edges, and where its own levels pointed to a narrower gap. So a place that symmetry doesn't fix is usually taken from those bands, and is only rough.", "Coordinates of k are in the reciprocal axes of the conventional cell."], "structure": {"cell": {"a": 7.288, "b": 4.448, "c": 4.824, "beta": 90.69}, "sites": [["Se", "4c", 0.1148, 0, 0.3256], ["S", "2a", 0, 0.6933, 0]], "relaxed_in": "r²SCAN+rVV10", "starting_structure": "a calculated one from the Alexandria database"}, "values": {"band_gap_eV": 2.05, "gap_type": "indirect", "valence_top_at": "zone-boundary point k = (1, 0, −0.5)", "conduction_bottom_at": "near k = (0, 0.67, 0.5)", "least_direct_gap_eV": 2.25, "least_direct_gap_at": "near k = (1, 0.28, −0.5)", "band_gap_with_spin_orbit_eV": 2.03}, "ground_state": {"method": "r²SCAN+rVV10", "program": "dft", "energy_above_hull_meV_per_atom": 35, "band_gap_eV": 1.45, "magnetic_order": "none"}, "notes_on_the_results": {"notes": ["The gap with spin–orbit coupling is HSE06's, less the 0.02 eV that the coupling takes from the gap in r²SCAN on this structure."]}, "run_times": {"this_property": ["HSE06 single point with band energies (3 atoms, 180 k-points, bands at 7 k-points): 19 s on 16 vCPUs (AMD EPYC).", "r²SCAN single point, 2 runs (3 atoms): 6 s (128 k-points) and 9 s (486 k-points) on 4 vCPUs (Intel Xeon).", "r²SCAN single point with band energies, 3 runs (3 atoms, 128 k-points): from 6 s (bands at 27 k-points) to 11 s (bands at 215 k-points) on 4 vCPUs (Intel Xeon), summing to 24 s.", "r²SCAN+SOC single point with band energies (3 atoms, 128 k-points, with a search for the band edges over many further k-points): 27 s on 4 vCPUs (Intel Xeon).", "Together these used 9.5 vCPU-minutes.", "Of these, the runs added for a study of the band edges with spin–orbit coupling (methods run: r²SCAN, r²SCAN+SOC) used 4.4 vCPU-minutes.", "A calculation may also rest on runs that weren't added for it."]}}